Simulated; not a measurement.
{"material": "amorphous Tm₀.₆Ta₀.₄O₁.₉ on GaN", "family": "amorphous insulators on GaN and silicon carbide", "design": {"channel": "GaN", "host": "Tm", "guest": "Ta", "share": 0.4, "nitrogen": 0}, "what": "one cell of amorphous Tm₀.₆Ta₀.₄O₁.₉", "formula": "Ta14Tm20O65", "method": "Quenched from the melt with the learned potential PET-MAD, which also gave the vibrations, and relaxed with its cell in r²SCAN (our DFT code). The gap with vibrations is from one snapshot, so its difference from the gap at rest is noisy. A gap is at Γ. It passes over one filled level for every 20 anions, and up to as many empty ones that are spread over fewer than ten atoms. The optical permittivity is from r²SCAN in VASP.", "check_against_measurements": {"summary": "Barriers for holes were compared with 18 photoemission values from three groups, mostly of simple oxides on GaN. A change of insulator within one group's values was 0.63 eV off, against 1.03 eV for predicting no change, but among the metal oxides alone it was hardly better than predicting no change. Barriers for electrons failed the same check (1.6 eV off, no better than no change), and oxynitrides, the interface's own dipole and the other properties are unchecked.", "properties": {"barrier for holes": {"bar": "missed, with an error in a change of 0.63 eV, where 0.5 was allowed and predicting no change gives 1.03", "least_change_taken_as_resolved": "0.65 eV"}}, "failed": {"barrier for electrons": "an error in a change of 1.63 eV, against a bar of 0.50 and 1.60 for predicting no change"}}, "known_limit": "Against 12 measured cases on GaN and SiC, ten of this method's conduction edges were within about 0.8 eV, as often high as low. MgO's was about 3 eV too low, and that of an oxide of Al and Ti 1.5 eV too high. So a change in the barrier for electrons between insulators was no better than predicting none. Where our DFT code holds a lanthanide's 4f shell in the core, it uses pslibrary's PAW files with an added f projector. That projector was set by agreement with VASP, so a repeat in VASP isn't wholly independent.", "caveats": ["The learned potential treated Tm as Lu. DFT has Tm with its 4f shell in the core, so the edges leave out any 4f levels.", "By our own rule, a cell is partly crystallised if its cations' strongest Bragg peak is over half a perfect crystal's. Glassy ones have 0.15 to 0.4 of it, and some lie between.", "The hybrid's gaps of these glasses can miss those of real films by about 2 eV either way. Silica's is 9.9 eV against a measured 8.9 (Afanas'ev and Stesmans, 2000), and MgO's barriers on GaN are 2.3 eV for holes and 0.1 for electrons, against a measured 1.2 and 2.8 (Supardan and colleagues, 2019)."], "quench_ps": 14.4, "partly_crystallised": false, "density_g_cm3": 8.657, "optical_permittivity_zz": 4.006, "gap_ev": {"r2scan": 4.519, "hse06": 5.602, "dielectric_dependent_pbe0": 6.37, "dielectric_dependent_pbe0_with_vibrations": 6.21}, "cations": {"Ta": {"anions_around": 5.786, "median_bond_angstrom": 1.95}, "Tm": {"anions_around": 6.8, "median_bond_angstrom": 2.253}}, "largest_force_left_ev_angstrom": 0.029, "structure_from_learned_potential": {"lattice_angstrom": [[11.052, 0.0, 0.0], [0.0, 11.052, 0.0], [0.0, 0.0, 11.052]], "sites_fractional": [["O", 0.5323, 0.2551, 0.8332], ["O", 0.9801, 0.4503, 0.7691], ["O", 0.6071, 0.5728, 0.0576], ["Ta", 0.8382, 0.8285, 0.9212], ["Ta", 0.0383, 0.3834, 0.1912], ["O", 0.431, 0.4136, 0.6027], ["Tm", 0.9082, 0.0919, 0.7083], ["Ta", 0.7852, 0.3895, 0.4567], ["O", 0.3515, 0.2081, 0.0665], ["O", 0.0058, 0.2319, 0.8481], ["Tm", 0.0372, 0.1565, 0.4255], ["O", 0.6553, 0.2546, 0.4498], ["O", 0.8903, 0.3217, 0.127], ["Ta", 0.4122, 0.053, 0.0807], ["O", 0.8798, 0.0545, 0.5025], ["O", 0.2842, 0.8757, 0.7134], ["O", 0.0155, 0.5197, 0.2845], ["Tm", 0.3825, 0.3798, 0.1824], ["O", 0.2573, 0.9439, 0.0664], ["O", 0.6128, 0.7545, 0.2545], ["Ta", 0.4104, 0.797, 0.6161], ["Tm", 0.0835, 0.8289, 0.7367], ["O", 0.3579, 0.9189, 0.5012], ["O", 0.7032, 0.6596, 0.5975], ["O", 0.713, 0.1216, 0.7072], ["O", 0.1628, 0.6838, 0.1114], ["O", 0.1862, 0.7128, 0.3745], ["O", 0.1901, 0.2174, 0.5203], ["Tm", 0.8231, 0.5352, 0.6989], ["O", 0.5622, 0.3418, 0.0964], ["Tm", 0.2103, 0.8769, 0.2495], ["O", 0.5641, 0.8755, 0.6469], ["Ta", 0.3422, 0.6377, 0.3931], ["O", 0.2223, 0.662, 0.8649], ["Ta", 0.0895, 0.326, 0.7055], ["Tm", 0.3327, 0.5277, 0.7368], ["Tm", 0.4977, 0.8953, 0.3581], ["Tm", 0.9716, 0.6884, 0.1603], ["O", 0.7766, 0.6972, 0.8052], ["Tm", 0.9752, 0.8701, 0.4685], ["O", 0.4546, 0.5449, 0.2819], ["O", 0.4332, 0.0057, 0.911], ["Tm", 0.0812, 0.5727, 0.4748], ["Tm", 0.2602, 0.0595, 0.6231], ["Ta", 0.195, 0.558, 0.0029], ["Tm", 0.5906, 0.6714, 0.8911], ["O", 0.5818, 0.0827, 0.0792], ["O", 0.9096, 0.732, 0.3398], ["O", 0.0841, 0.138, 0.0681], ["O", 0.0729, 0.9918, 0.6247], ["O", 0.7158, 0.3972, 0.6183], ["O", 0.738, 0.4644, 0.8712], ["O", 0.2108, 0.4214, 0.8652], ["O", 0.0015, 0.7834, 0.9121], ["O", 0.3069, 0.6546, 0.5755], ["O", 0.9065, 0.496, 0.5194], ["Tm", 0.7171, 0.2218, 0.1425], ["Ta", 0.7246, 0.8178, 0.6632], ["O", 0.1437, 0.9728, 0.8705], ["O", 0.035, 0.8798, 0.1503], ["Tm", 0.8982, 0.3686, 0.9334], ["O", 0.7344, 0.243, 0.9541], ["O", 0.4102, 0.1829, 0.5724], ["O", 0.4963, 0.4939, 0.8525], ["O", 0.2628, 0.4843, 0.4019], ["O", 0.4713, 0.7689, 0.0207], ["O", 0.3568, 0.5474, 0.0669], ["O", 0.4883, 0.7217, 0.4658], ["O", 0.3907, 0.0017, 0.2432], ["O", 0.9746, 0.2498, 0.6071], ["O", 0.888, 0.9969, 0.9574], ["O", 0.8068, 0.7468, 0.0609], ["O", 0.8691, 0.2646, 0.3741], ["O", 0.4424, 0.711, 0.7709], ["O", 0.1928, 0.387, 0.1016], ["O", 0.7637, 0.075, 0.2568], ["O", 0.7759, 0.8508, 0.5051], ["Ta", 0.057, 0.9841, 0.0163], ["Tm", 0.6243, 0.0755, 0.8781], ["O", 0.6061, 0.0168, 0.4489], ["O", 0.2162, 0.2097, 0.7525], ["O", 0.0294, 0.7224, 0.5876], ["O", 0.3949, 0.2908, 0.3489], ["Ta", 0.7397, 0.1053, 0.4171], ["O", 0.6738, 0.8817, 0.8593], ["Tm", 0.5757, 0.2581, 0.6372], ["Ta", 0.3277, 0.3216, 0.497], ["Tm", 0.3221, 0.8396, 0.9064], ["Ta", 0.597, 0.3797, 0.9304], ["O", 0.1057, 0.2766, 0.2952], ["O", 0.0155, 0.5096, 0.0346], ["O", 0.7182, 0.4951, 0.3494], ["O", 0.8762, 0.893, 0.7265], ["Ta", 0.5037, 0.6627, 0.1556], ["O", 0.3735, 0.7578, 0.2584], ["O", 0.1005, 0.9817, 0.37], ["Tm", 0.1994, 0.2389, 0.9442], ["Tm", 0.7322, 0.686, 0.3955], ["O", 0.1805, 0.4424, 0.6127]]}, "structure_after_r2scan": {"lattice_angstrom": [[11.026, 0.044, 0.182], [0.044, 10.689, -0.604], [0.182, -0.604, 11.352]], "sites_fractional": [["O", 0.5194, 0.2535, 0.8247], ["O", 0.9687, 0.4549, 0.7793], ["O", 0.6017, 0.5671, 0.0441], ["Ta", 0.8356, 0.8445, 0.941], ["Ta", 0.03, 0.3706, 0.1836], ["O", 0.4397, 0.3932, 0.5956], ["Tm", 0.9137, 0.0984, 0.7109], ["Ta", 0.78, 0.3855, 0.4516], ["O", 0.3244, 0.2013, 0.0727], ["O", 0.9972, 0.2342, 0.8457], ["Tm", 0.0508, 0.1692, 0.4113], ["O", 0.6712, 0.223, 0.4505], ["O", 0.8699, 0.3374, 0.1243], ["Ta", 0.4039, 0.0537, 0.087], ["O", 0.9092, 0.0345, 0.4328], ["O", 0.2799, 0.8722, 0.7155], ["O", 0.0168, 0.5199, 0.2802], ["Tm", 0.353, 0.3812, 0.188], ["O", 0.2435, 0.9434, 0.0705], ["O", 0.6053, 0.7516, 0.2494], ["Ta", 0.4234, 0.7997, 0.6261], ["Tm", 0.0758, 0.8321, 0.7462], ["O", 0.3672, 0.91, 0.5142], ["O", 0.7057, 0.6714, 0.6058], ["O", 0.7177, 0.1129, 0.7143], ["O", 0.1531, 0.6938, 0.122], ["O", 0.1863, 0.7041, 0.3931], ["O", 0.2193, 0.2217, 0.4911], ["Tm", 0.823, 0.5347, 0.6965], ["O", 0.5277, 0.3515, 0.0838], ["Tm", 0.2132, 0.8715, 0.2424], ["O", 0.571, 0.8921, 0.6638], ["Ta", 0.3485, 0.6356, 0.3984], ["O", 0.2238, 0.654, 0.8745], ["Ta", 0.0955, 0.3384, 0.714], ["Tm", 0.3357, 0.5271, 0.7316], ["Tm", 0.4876, 0.9072, 0.3631], ["Tm", 0.9578, 0.6959, 0.1635], ["O", 0.7859, 0.7049, 0.8101], ["Tm", 0.0014, 0.8549, 0.4682], ["O", 0.4556, 0.5446, 0.2721], ["O", 0.4252, 0.0031, 0.9174], ["Tm", 0.0892, 0.5492, 0.4743], ["Tm", 0.2382, 0.0491, 0.5835], ["Ta", 0.1869, 0.5556, 0.0058], ["Tm", 0.5925, 0.6746, 0.8917], ["O", 0.5682, 0.098, 0.0762], ["O", 0.893, 0.7417, 0.3403], ["O", 0.0665, 0.1622, 0.0772], ["O", 0.0617, 0.9758, 0.6305], ["O", 0.7105, 0.3932, 0.6113], ["O", 0.7235, 0.4687, 0.8592], ["O", 0.2017, 0.4105, 0.8591], ["O", 0.0075, 0.8075, 0.9348], ["O", 0.3312, 0.6441, 0.5765], ["O", 0.9111, 0.4767, 0.5195], ["Tm", 0.6893, 0.2496, 0.1442], ["Ta", 0.7344, 0.8319, 0.6891], ["O", 0.1388, 0.9993, 0.8871], ["O", 0.0282, 0.9042, 0.1769], ["Tm", 0.8815, 0.3822, 0.9363], ["O", 0.7143, 0.2587, 0.9569], ["O", 0.4429, 0.1499, 0.5268], ["O", 0.4839, 0.5008, 0.8479], ["O", 0.2823, 0.4683, 0.3975], ["O", 0.4612, 0.7707, 0.0281], ["O", 0.3439, 0.5454, 0.073], ["O", 0.5019, 0.7255, 0.4639], ["O", 0.3864, 0.0002, 0.2423], ["O", 0.9976, 0.2372, 0.6019], ["O", 0.8784, 0.0099, 0.0053], ["O", 0.8018, 0.7477, 0.0612], ["O", 0.8771, 0.2617, 0.3564], ["O", 0.4478, 0.7184, 0.7737], ["O", 0.1766, 0.3878, 0.0863], ["O", 0.7511, 0.0858, 0.2169], ["O", 0.816, 0.8668, 0.5541], ["Ta", 0.051, 0.9905, 0.0376], ["Tm", 0.6087, 0.0836, 0.8801], ["O", 0.6674, 0.9459, 0.4061], ["O", 0.2107, 0.1994, 0.7314], ["O", 0.0301, 0.7087, 0.5947], ["O", 0.4397, 0.2754, 0.3149], ["Ta", 0.7618, 0.082, 0.3741], ["O", 0.6714, 0.8892, 0.878], ["Tm", 0.5867, 0.241, 0.6368], ["Ta", 0.3718, 0.2915, 0.4673], ["Tm", 0.3165, 0.8373, 0.9033], ["Ta", 0.5799, 0.3907, 0.9303], ["O", 0.118, 0.2885, 0.288], ["O", 0.0051, 0.5189, 0.0347], ["O", 0.7132, 0.5015, 0.3661], ["O", 0.8836, 0.9097, 0.7717], ["Ta", 0.4947, 0.6629, 0.1524], ["O", 0.3699, 0.7583, 0.2727], ["O", 0.1479, 0.9845, 0.4037], ["Tm", 0.1876, 0.2111, 0.9256], ["Tm", 0.7159, 0.7165, 0.4109], ["O", 0.1713, 0.4551, 0.6242]]}, "run_times": ["r²SCAN and HSE06 on the channel's crystal in our DFT code (4 atoms): 11 s on 16 vCPUs (Intel Xeon).", "melt, quench and vibrations of the glass with PET-MAD, 6 runs (99 atoms): 1,842 to 2,835 s each on 4 vCPUs (AMD EPYC).", "r²SCAN relaxation of the glass in our DFT code, 6 runs (99 atoms): 150 to 745 s each on 16 vCPUs (AMD EPYC, Intel Xeon).", "levels of the glass in our DFT code, once with HSE06 and twice with dielectric-dependent PBE0, 6 runs (99 atoms): 195 to 895 s each on 16 vCPUs (AMD EPYC, Intel Xeon).", "melt and quench of the insulator on the channel with PET-MAD, 10 runs (281 atoms): 916 to 1,679 s each on 16 vCPUs (AMD EPYC, Intel Xeon).", "r²SCAN relaxation of the stack in our DFT code, 10 runs (371 atoms): 413 to 1,656 s each on 16 vCPUs (Intel Xeon)."]}